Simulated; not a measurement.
{"formula": "K2S", "space_group": "Fm-3m", "property": "relaxed structure and ground state", "method": {"name": "r²SCAN-L", "program": "VASP 6.6.1", "in_general": "The crystal is relaxed with density functional theory in VASP, a plane-wave PAW code, using r²SCAN-L, a meta-GGA functional that takes the density's Laplacian in place of the orbitals' kinetic energy, with spin. DFT starts from a learned potential's guess (PET-MAD or PET-OMat) where that lies near the starting structure, and from the starting structure too where the guess goes far. A few collinear magnetic orders are tried wherever a moment survives, and the relaxation keeps the starting symmetry unless such an order lowers it. All this is at 0 K, for perfectly ordered crystals, without zero-point energy, spin–orbit coupling, a Hubbard U or long-range dispersion forces. VASP gives the energies, forces and stresses, and our own optimiser moves the atoms and the cell, with the stress corrected for the finite cutoff. With moments it converges badly in VASP at these settings. In our tests on 16 small magnets a tenth of its runs failed, and only four crystals had a result after four or more hours on 16 CPUs. Four elements that it doesn't take here converged in it to energies that seem too low by over 0.1 eV per atom, and a compound could do the same.", "caveats": ["In our tests this functional took one or more elements, which it isn't run on, to energies that seem too low by over 0.1 eV per atom. A compound could do the same."]}, "values": {"volume_Å3_per_atom": 33.22, "density_g_per_cm3": 1.84, "formation_energy_eV_per_atom": -1.217, "band_gap_eV": 2.54, "least_direct_gap_eV": 2.72, "magnetic_order": "none"}, "structure": {"cell": {"a": 7.359}, "sites": [["K", "8c", 0.25, 0.25, 0.25], ["S", "4a", 0, 0, 0]], "relaxed_in": "r²SCAN-L", "starting_structure": "a measured one from the Crystallography Open Database", "before_relaxation": {"space_group": "Fm-3m", "cell": {"a": 7.391}, "sites": [["K", "8c", 0.25, 0.25, 0.25], ["S", "4a", 0, 0, 0]]}}, "measured": ["Measured at an unlisted temperature: a = 7.391 Å (Zintl et al., Zeitschrift für Elektrochemie und angewandte physikalische Chemie 40, 588, 1934; COD 1011375). Cells that old were often given in kX units, and so may be 0.2% too short. The relaxed volume is 1.3% smaller."], "notes_on_the_results": {"notes": ["Relaxed K₂S: space group Fm-3m, 3 atoms in the primitive cell, 33.22 Å³ per atom, 1.84 g/cm³", "Neighbours: K has 4 S at 3.19 Å [KS₄ tetrahedron]. S has 8 K at 3.19 Å [SK₈ cube]. The shortest K–K distance is 3.68 Å.", "Formation energy: −1.217 eV per atom, from bcc K (space group Im-3m) and orthorhombic S₈ (space group Fddd).", "Magnetism: no moments survive from a start with parallel spins.", "Band gap (r²SCAN-L): 2.54 eV, indirect, from X to Γ. The least direct gap is 2.72 eV, at Γ."]}, "run_times": {"this_calculation": ["VASP, r²SCAN-L single point, 2 runs (3 atoms): 62 s (6×6×6 k-mesh) and 5.9 min (4×4×4 k-mesh, spin-polarised, light settings) on 4 vCPUs (AMD EPYC).", "The learned potential PET-OMat, finite-difference Hessian to precondition DFT's relaxation (3 atoms): 14 s on 4 vCPUs (Intel Xeon).", "VASP, r²SCAN-L relaxation (3 atoms, 4×4×4 k-mesh, 3 steps): 1.8 min on 4 vCPUs (AMD EPYC).", "VASP, r²SCAN-L single point with band energies (3 atoms, 5×5×5 k-mesh, bands at 34 k-points): 82 s on 4 vCPUs (AMD EPYC).", "Together these used 41 vCPU-minutes."]}}